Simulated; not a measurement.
{"formula": "AgSc(SO4)2", "space_group": "C2/m", "property": "Seebeck coefficient against doping and temperature", "of": {"carriers": "electrons"}, "method": {"name": "Boltzmann equation at a constant relaxation time, on HSE06's bands with spin–orbit coupling", "program": "The DFT code and BoltzTraP2 26.3.1", "known_error": "In our only tests with gaps over 1 eV in r²SCAN, on three oxides and TiCoSb, whose gaps reach 2.2 eV, it fell short of all 14 measured coefficients, typically by a third. Our tests had bands that were fitted to HSE06's levels at fewer k-points."}, "notes": ["Each mass is that of one parabolic band with as many electrons and the same conductivity or Seebeck coefficient.", "While one sign of carrier conducts, the coefficient depends on how the relaxation time changes with energy, and not on its length. The second set of values has scattering in proportion to the density of states, which in doped crystals missed measurements by more, nearly always falling short, and sometimes had the wrong sign.", "Doping only moves the Fermi level in the static crystal's bands, which is crude at 10²¹ per cm³. Phonon drag and polarons are left out, and whether the crystal can be so doped or so heated isn't calculated.", "The remaining notes are on the crystal's structure and ground state.", "r²SCAN puts Cu's and Ag's filled d levels too high, so such a compound's gap is typically 0.8 to 1.5 eV too narrow, and can close."], "caution": "Some of these results are doubtful; see the notes after them.", "values": {"net_doping_per_cm3": [1e+18, 1e+19, 1e+20, 1e+21], "seebeck_coefficient_microvolt_per_K": {"300 K": [-657, -459, -266, -108], "600 K": [-746, -548, -351, -162], "900 K": [-790, -592, -394, -199]}, "seebeck_coefficient_with_scattering_by_density_of_states_microvolt_per_K": {"300 K": [-590, -392, -201, -58], "600 K": [-690, -492, -296, -119], "900 K": [-743, -545, -348, -157]}, "seebeck_coefficient_by_axis_microvolt_per_K": {"best conducting": {"300 K": [-668, -470, -278, -118], "600 K": [-756, -557, -360, -168], "900 K": [-793, -595, -397, -200]}, "second": {"300 K": [-632, -434, -239, -57], "600 K": [-709, -510, -313, -128], "900 K": [-775, -577, -380, -196]}, "third": {"300 K": [-599, -401, -207, -55], "600 K": [-685, -487, -290, -106], "900 K": [-755, -557, -360, -179]}}, "conductivity_over_relaxation_time_1e18_per_ohm_m_s": {"300 K": [0.0098, 0.098, 0.95, 7.9], "600 K": [0.0074, 0.074, 0.73, 6.5], "900 K": [0.0057, 0.057, 0.56, 5.1]}, "conductivity_over_relaxation_time_by_axis_1e18_per_ohm_m_s": {"best conducting": {"300 K": [0.022, 0.22, 2.1, 19], "600 K": [0.018, 0.18, 1.8, 17], "900 K": [0.014, 0.14, 1.4, 13]}, "second": {"300 K": [0.0059, 0.058, 0.56, 3.5], "600 K": [0.0034, 0.033, 0.32, 2.4], "900 K": [0.0023, 0.023, 0.22, 1.9]}, "third": {"300 K": [0.0017, 0.017, 0.15, 0.72], "600 K": [0.00078, 0.0078, 0.074, 0.49], "900 K": [0.00047, 0.0047, 0.046, 0.36]}}, "fermi_level_above_the_conduction_band_bottom_eV": {"300 K": [-0.13, -0.07, -0.01, 0.08], "600 K": [-0.33, -0.21, -0.09, 0.05], "900 K": [-0.55, -0.37, -0.19, 0.0]}, "conductivity_mass_in_electron_masses": {"300 K": [2.9, 2.9, 3.0, 3.6], "600 K": [3.8, 3.8, 3.9, 4.4], "900 K": [4.9, 4.9, 5.0, 5.5]}, "seebeck_mass_in_electron_masses": {"300 K": [3.5, 3.5, 3.6, 3.9], "600 K": [3.5, 3.5, 3.5, 3.4], "900 K": [3.3, 3.3, 3.3, 3.2]}, "highest_power_factor_over_relaxation_time_1e10_W_per_m_K2_s": {"300 K": 9.6, "600 K": 17, "900 K": 20}, "doping_at_that_power_factor_per_cm3": {"300 K": 6e+20, "600 K": 8e+20, "900 K": 1e+21}, "seebeck_coefficient_at_that_power_factor_microvolt_per_K": {"300 K": -139, "600 K": -177, "900 K": -199}, "gap_of_these_bands_eV": 5.21}, "structure": {"cell": {"a": 8.398, "b": 5.345, "c": 7.347, "beta": 92.75}, "sites": [["Ag", "2a", 0, 0, 0], ["Sc", "2c", 0, 0, 0.5], ["S", "4i", 0.3458, 0, 0.2738], ["O", "4i", 0.2309, 0, 0.4206], ["O", "4i", 0.2692, 0, 0.0933], ["O", "8j", 0.0507, 0.2745, 0.7004]], "relaxed_in": "r²SCAN", "starting_structure": "a calculated one from the Alexandria database"}, "ground_state": {"method": "r²SCAN", "program": "dft", "energy_above_hull_meV_per_atom": 15, "magnetic_order": "none"}, "notes_on_the_results": {"notes": ["HSE06's levels were calculated at every k-point. A rough fit to them, from r²SCAN's bands, served only to choose the first of those k-points.", "The bands have a gap of 5.21 eV, against a gap of 3.58 eV in r²SCAN with spin–orbit coupling.", "Within 0.3 eV of their bottom, the conduction bands have minima at the zone-boundary point k = (1, 0, −0.5) (one valley), at the zone-boundary point k = (1, 0, −0.5) (one valley, 0.24 eV higher) and at Γ (one valley, 0.26 eV higher). Here k is in the reciprocal axes of the conventional cell. Valleys with a barrier of under 15 meV between them count as one. Where two bands cross, the interpolation can make the crossing look like a valley.", "The sums count the calculated bands' states within 1.2 eV of the band edges, with BoltzTraP2's limit on the Fermi function's argument (fd._FD_XMAX) set to 60. For the second set, our script finds the mean squared velocity at each energy in bins of 0.005 meV, on up to eight randomly shifted k-meshes.", "BoltzTraP2 interpolated the bands from 207 k-points that symmetry leaves distinct, and misses further points near the edges by about 1 meV. As a check, the sums were repeated with those further points in the interpolation, with other random shifts. That changes the given tables of Seebeck coefficients and conductivities by 1% or less, with a coefficient's size taken as at least 86 μV/K and at most 500.", "The values without an axis are for grains of all orientations side by side. In so low a symmetry the axes are the conductivity's principal ones, which are found anew at each doping and temperature. It can conduct under 5% as well along the third as it does at best, so the coefficient there is of little use.", "The highest power factor is sought among the dopings of 10¹⁷ to 10²¹ per cm³ that give the coefficient the carriers' own sign, and leave the Fermi level within 0.5 eV of the gap. At 900 K it is still rising at one of those limits."]}, "run_times": {"this_property": ["r²SCAN+SOC single point with band energies, 5 runs (12 atoms, 63 k-points): from 9 s (bands at 11 k-points) to 18 s (bands at 72 k-points) on 16 vCPUs (AMD EPYC), summing to 68 s.", "Gaussian-process model of a hybrid's correction to the bands, 3 runs: 1 to 2 s each on 4 vCPUs (Intel Xeon), summing to 4 s.", "HSE06+SOC single point with band energies, 2 runs (12 atoms, 24 k-points, light settings): 64 s (bands at 19 k-points) and 66 s (bands at 24 k-points) on 16 vCPUs (AMD EPYC).", "HSE06+SOC single point with band energies (12 atoms, 24 k-points, bands at 243 k-points, light settings): 15 min on 16 vCPUs (Intel Xeon).", "BoltzTraP2, band interpolation and Boltzmann transport, 2 runs (12 atoms, 9 bands): 36 s (243 irreducible k-points) and 45 s (207 irreducible k-points) on 4 vCPUs (AMD EPYC).", "BoltzTraP2, band interpolation and search for valleys (12 atoms, 9 bands, 207 irreducible k-points): 5 s on 4 vCPUs (AMD EPYC).", "Together these used 4.9 vCPU-hours."]}}